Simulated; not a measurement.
{"formula": "Tl2Hg2PdCl8", "space_group": "C2/m", "property": "electronic permittivity and Born charges", "method": {"name": "HSE06 perturbation theory, with the ions held, on the structure from r²SCAN+rVV10", "program": "dft", "known_error": "In our tests of HSE06 on 19 crystals without moments, the electronic permittivity was typically 2% from the measured one, and at worst 35% too low."}, "notes": ["The indices and the reflectance, at normal incidence, hold well below the gap and above the vibrations, and the polarisability is by Clausius and Mossotti's relation. A single permittivity is a mean over directions, and the single index and the reflectance follow from the mean electronic permittivity. The principal indices are listed lowest first, and the birefringence is their spread.", "Tensors have x along a and y in the plane of a and b, and a Born tensor is that of the atom at its site's listed position, with a row for each direction of the field. An element's sites are numbered in the structure's order.", "The structure's stability wasn't tested in HSE06.", "The values leave out spin–orbit coupling.", "The remaining notes are on the crystal's structure and ground state.", "In our tests on compounds of Rh, Ir, Pd, Pt or Au with oxygen or a halogen, the gap in r²SCAN+rVV10 was typically 30 to 50% narrower than HSE06's, which may itself be too wide."], "values": {"electronic_permittivity": 3.9, "refractive_index": 1.98, "principal_refractive_indices": [1.914, 1.927, 2.084], "birefringence": 0.17, "reflectance_below_the_gap": 0.108, "electronic_polarisability_Å3_per_formula_unit": 39.8, "electronic_permittivity_tensor": [[4.16, 0, 0.3], [0, 3.71, 0], [0.3, 0, 3.85]], "born_charges_e": [{"site": "Tl", "mean": 1.89, "tensor": [[2.19, 0, -0.22], [0, 1.85, 0], [-0.12, 0, 1.64]]}, {"site": "Hg", "mean": 2.14, "tensor": [[2.43, 0, 0.11], [0, 1.5, 0], [0.03, 0, 2.49]]}, {"site": "Pd", "mean": 1.08, "tensor": [[0.84, 0, 0.63], [0, 1.36, 0], [0.57, 0, 1.05]]}, {"site": "Cl1", "mean": -1.07, "tensor": [[-1.26, 0, 0.13], [0, -0.8, 0], [0.15, 0, -1.15]]}, {"site": "Cl2", "mean": -1.13, "tensor": [[-1.35, 0, -0.27], [0, -0.94, 0], [-0.36, 0, -1.11]]}, {"site": "Cl3", "mean": -1.18, "tensor": [[-1.21, -0.12, -0.04], [-0.14, -1.14, 0.03], [0, 0.03, -1.19]]}]}, "structure": {"cell": {"a": 11.287, "b": 6.633, "c": 9.571, "beta": 108.74}, "sites": [["Tl", "4i", 0.3983, 0, 0.1663], ["Hg", "4i", 0.134, 0, 0.4029], ["Pd", "2a", 0, 0, 0], ["Cl", "4i", 0.0849, 0, 0.6959], ["Cl", "4i", 0.3517, 0, 0.5068], ["Cl", "8j", 0.138, 0.2431, 0.1305]], "relaxed_in": "r²SCAN+rVV10", "starting_structure": "a measured one from the Crystallography Open Database"}, "ground_state": {"method": "r²SCAN+rVV10", "program": "dft", "energy_above_hull_meV_per_atom": 0, "magnetic_order": "none"}, "run_times": {"this_property": ["HSE06 single point (13 atoms, 18 k-points): 19 s on 16 vCPUs (AMD EPYC).", "HSE06 DFPT permittivity and Born charges with their ground state (13 atoms, 18 k-points, further k-points of its own for the field's response): 52 s on 32 vCPUs (AMD EPYC).", "Together these used 33 vCPU-minutes."]}}